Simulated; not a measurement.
{"formula": "FeAl2O4", "space_group": "Fd-3m", "property": "cell", "units": {"volume": "Å³ per atom", "a": "Å"}, "notes": ["A calculated cell leaves out zero-point and thermal expansion, unless its method names them.", "The starting structure is a calculated one from the Materials Project, with 14 atoms in the primitive cell.", "The ground states with a U are in r²SCAN+U (U = 2.5 eV on Fe) and PBE+U (U = 3.5 eV on Fe).", "Each ground state has the lowest of a few collinear magnetic orders, which needn't be the real crystal's.", "A method without structure_from relaxed the crystal itself. Its time sums all of its runs on this crystal, with any search of magnetic orders. A method with structure_from starts from that ground state, whose runs its time leaves out, and so does one with relaxed_again_from, which then relaxes the crystal by its own method. Runs on elements and free atoms, which many crystals share, are mostly left out too. Machines differ, so like runs' times can differ severalfold. K-points are counted before symmetry."], "notes_on_several_methods": [{"methods": ["LDA", "AM05", "BLYP", "PBE", "PBEsol", "revPBE", "RPBE", "optB86b-vdW", "optB88-vdW", "PBE+D3", "rev-vdW-DF2", "revPBE+D3", "rVV10", "vdW-DF-cx", "vdW-DF2", "vdW-DF3-opt2"], "note": "The ground state's runs didn't search the filling of the open d or f shell, so a state of lower energy, perhaps with a gap, may have been missed."}], "caution": "Some of these results are doubtful; see the notes after them.", "calculated": {"learned potentials": [{"method": "PET-OMATPES (a learned potential that was trained on r²SCAN), at its own relaxed structure and not DFT's", "program": "UPET 0.3.1; MACE 0.3.16; ASE 3.30", "calculation": "a look by learned potentials", "values": {"volume": 9.56}, "vCPU_hours": 0.71, "longest_run": "The learned potentials MACE-MPA-0, PET-MAD, PET-OMat and PET-OMATPES, relaxation in each (56 atoms): 96 s on 4 vCPUs (Intel Xeon)"}], "the local density approximation": [{"method": "LDA", "program": "our DFT code", "values": {"volume": 9.29, "a": 8.044}, "magnetic_order": "antiferromagnetic", "vCPU_hours": 0.49, "longest_run": "Our DFT code, LDA single point (14 atoms, 9×9×9 k-mesh, spin-polarised): 2.3 min on 4 vCPUs (AMD EPYC)"}], "GGAs": [{"method": "AM05", "program": "VASP 6.6.1", "values": {"volume": 9.62, "a": 8.136}, "magnetic_order": "antiferromagnetic"}, {"method": "BLYP", "program": "our DFT code", "values": {"volume": 10.11, "a": 8.272}, "magnetic_order": "antiferromagnetic", "vCPU_hours": 0.45, "longest_run": "Our DFT code, BLYP single point (14 atoms, 9×9×9 k-mesh, spin-polarised): 30 s on 4 vCPUs (AMD EPYC)"}, {"method": "PBE", "program": "VASP 6.6.1", "values": {"volume": 9.88, "a": 8.21}, "magnetic_order": "antiferromagnetic"}, {"method": "PBE", "program": "our DFT code", "values": {"volume": 9.89, "a": 8.211}, "magnetic_order": "antiferromagnetic", "vCPU_hours": 0.39, "longest_run": "Our DFT code, PBE single point (14 atoms, 9×9×9 k-mesh, spin-polarised): 33 s on 4 vCPUs (AMD EPYC)"}, {"method": "PBEsol", "program": "our DFT code", "values": {"volume": 9.59, "a": 8.129}, "magnetic_order": "antiferromagnetic", "vCPU_hours": 0.39, "longest_run": "Our DFT code, PBEsol single point (14 atoms, 9×9×9 k-mesh, spin-polarised): 29 s on 4 vCPUs (AMD EPYC)"}, {"method": "PBEsol", "program": "VASP 6.6.1", "values": {"volume": 9.6, "a": 8.131}, "magnetic_order": "antiferromagnetic"}, {"method": "revPBE", "program": "our DFT code", "values": {"volume": 10.07, "a": 8.262}, "magnetic_order": "antiferromagnetic, undecided", "vCPU_hours": 1.1, "longest_run": "Our DFT code, revPBE single point (14 atoms, 9×9×9 k-mesh, spin-polarised): 43 s on 4 vCPUs (Intel Xeon)"}, {"method": "RPBE", "program": "our DFT code", "values": {"volume": 10.14, "a": 8.28}, "magnetic_order": "antiferromagnetic, undecided", "vCPU_hours": 1.9, "longest_run": "Our DFT code, RPBE single point with band energies (14 atoms, 600 k-points, bands at 17 k-points, spin-polarised): 2.2 min on 4 vCPUs (Intel Xeon)"}], "GGAs with dispersion forces": [{"method": "BEEF-vdW", "program": "VASP 6.6.1", "values": {"volume": 9.96, "a": 8.233}, "magnetic_order": "antiferromagnetic"}, {"method": "optB86b-vdW", "program": "VASP 6.6.1", "values": {"volume": 9.73, "a": 8.167}, "magnetic_order": "antiferromagnetic"}, {"method": "optB88-vdW", "program": "VASP 6.6.1", "values": {"volume": 9.79, "a": 8.185}, "magnetic_order": "antiferromagnetic"}, {"method": "PBE+D3", "program": "our DFT code", "caution": "Some of these results are doubtful; see the notes after them.", "values": {"volume": 9.68, "a": 8.155}, "magnetic_order": "antiferromagnetic", "vCPU_hours": 0.4, "longest_run": "Our DFT code, PBE+D3 single point (14 atoms, 9×9×9 k-mesh, spin-polarised): 30 s on 4 vCPUs (AMD EPYC)"}, {"method": "rev-vdW-DF2", "program": "VASP 6.6.1", "values": {"volume": 9.74, "a": 8.171}, "magnetic_order": "antiferromagnetic"}, {"method": "revPBE+D3", "program": "our DFT code", "caution": "Some of these results are doubtful; see the notes after them.", "values": {"volume": 9.66, "a": 8.149}, "magnetic_order": "antiferromagnetic, undecided", "vCPU_hours": 1.5, "longest_run": "Our DFT code, revPBE+D3 relaxation (14 atoms, 7×7×7 k-mesh, spin-polarised, 9 steps): 59 s on 16 vCPUs (AMD EPYC)"}, {"method": "rVV10", "program": "VASP 6.6.1", "values": {"volume": 9.96, "a": 8.232}, "magnetic_order": "antiferromagnetic, undecided"}, {"method": "vdW-DF-cx", "program": "VASP 6.6.1", "values": {"volume": 9.67, "a": 8.152}, "magnetic_order": "antiferromagnetic"}, {"method": "vdW-DF2", "program": "VASP 6.6.1", "values": {"volume": 10.26, "a": 8.313}, "magnetic_order": "antiferromagnetic, undecided"}, {"method": "vdW-DF3-opt2", "program": "VASP 6.6.1", "values": {"volume": 9.7, "a": 8.16}, "magnetic_order": "antiferromagnetic"}], "meta-GGAs": [{"method": "LAK", "program": "VASP 6.6.1", "values": {"volume": 9.77, "a": 8.179}, "magnetic_order": "antiferromagnetic"}, {"method": "MS2", "program": "VASP 6.6.1", "values": {"volume": 9.61, "a": 8.133}, "magnetic_order": "antiferromagnetic, undecided"}, {"method": "revTPSS", "program": "VASP 6.6.1", "values": {"volume": 9.71, "a": 8.163}, "magnetic_order": "antiferromagnetic, undecided"}, {"method": "r²SCAN", "program": "our DFT code", "values": {"volume": 9.61, "a": 8.135}, "magnetic_order": "antiferromagnetic", "vCPU_hours": 2.5, "longest_run": "Our DFT code, r²SCAN single point (28 atoms, 350 k-points, spin-polarised): 1.7 min on 16 vCPUs (Intel Xeon)"}, {"method": "r²SCAN", "program": "VASP 6.6.1", "values": {"volume": 9.6, "a": 8.132}, "magnetic_order": "antiferromagnetic"}, {"method": "r²SCAN+D3", "program": "our DFT code", "caution": "Some of these results are doubtful; see the notes after them.", "values": {"volume": 9.53, "a": 8.11}, "magnetic_order": "antiferromagnetic", "vCPU_hours": 2.1, "longest_run": "Our DFT code, r²SCAN+D3 single point (28 atoms, 350 k-points, spin-polarised): 90 s on 16 vCPUs (Intel Xeon)"}, {"method": "r²SCAN+D4", "program": "our DFT code", "values": {"volume": 9.54, "a": 8.114}, "magnetic_order": "antiferromagnetic", "vCPU_hours": 2.1, "longest_run": "Our DFT code, r²SCAN+D4 relaxation (28 atoms, 64 k-points, spin-polarised, 5 steps): 82 s on 16 vCPUs (Intel Xeon)"}, {"method": "r²SCAN+rVV10", "program": "our DFT code", "values": {"volume": 9.55, "a": 8.118}, "magnetic_order": "antiferromagnetic", "vCPU_hours": 3.0, "longest_run": "Our DFT code, r²SCAN+rVV10 relaxation (28 atoms, 150 k-points, spin-polarised, 10 steps): 93 s on 16 vCPUs (AMD EPYC)"}], "functionals with a Hubbard U": [{"method": "PBE+U", "program": "our DFT code", "values": {"volume": 9.98}, "magnetic_order": "antiferromagnetic", "vCPU_hours": 0.8, "longest_run": "Our DFT code, PBE+U relaxation (14 atoms, 75 k-points, spin-polarised, 10 steps): 90 s on 4 vCPUs (Intel Xeon)", "notes_on_the_results": {"notes": ["Its relaxed structure has space group I4_1/amd."]}}, {"method": "r²SCAN+U", "program": "our DFT code", "values": {"volume": 9.68}, "magnetic_order": "antiferromagnetic", "vCPU_hours": 1.0, "longest_run": "Our DFT code, r²SCAN+U relaxation (14 atoms, 75 k-points, spin-polarised, 6 steps): 86 s on 4 vCPUs (Intel Xeon)", "notes_on_the_results": {"notes": ["Its relaxed structure has space group I4_1/amd."]}}], "hybrid functionals": [{"method": "B3LYP", "program": "our DFT code", "values": {"volume": 9.82, "a": 8.192}, "magnetic_order": "antiferromagnetic", "vCPU_hours": 6.4, "longest_run": "Our DFT code, B3LYP relaxation (14 atoms, 4×4×4 k-mesh, spin-polarised, 4 steps): 5.9 min on 16 vCPUs (AMD EPYC)"}, {"method": "HSE06", "program": "our DFT code", "values": {"volume": 9.63, "a": 8.139}, "magnetic_order": "antiferromagnetic", "vCPU_hours": 5.7, "longest_run": "Our DFT code, HSE06 relaxation (14 atoms, 4×4×4 k-mesh, spin-polarised, 3 steps): 2.3 min on 16 vCPUs (Intel Xeon)"}, {"method": "HSE06+D3", "program": "our DFT code", "caution": "Some of these results are doubtful; see the notes after them.", "values": {"volume": 9.41, "a": 8.078}, "magnetic_order": "antiferromagnetic", "vCPU_hours": 7.1, "longest_run": "Our DFT code, HSE06 single point with band energies (14 atoms, 5×5×5 k-mesh, bands at 7 k-points, spin-polarised): 3.6 min on 16 vCPUs (Intel Xeon)"}, {"method": "HSEsol", "program": "our DFT code", "values": {"volume": 9.43, "a": 8.084}, "magnetic_order": "antiferromagnetic", "vCPU_hours": 6.2, "longest_run": "Our DFT code, HSEsol relaxation (14 atoms, 4×4×4 k-mesh, spin-polarised, 4 steps): 5.0 min on 16 vCPUs (Intel Xeon)"}, {"method": "PBE0", "program": "our DFT code", "values": {"volume": 9.63, "a": 8.138}, "magnetic_order": "antiferromagnetic, undecided", "vCPU_hours": 5.8, "longest_run": "Our DFT code, PBE0 single point (14 atoms, 4×4×4 k-mesh, spin-polarised): 2.1 min on 16 vCPUs (AMD EPYC)"}, {"method": "r²SCAN0", "program": "our DFT code", "values": {"volume": 9.48, "a": 8.098}, "magnetic_order": "antiferromagnetic", "vCPU_hours": 7.3, "longest_run": "Our DFT code, r²SCAN0 relaxation (14 atoms, 4×4×4 k-mesh, spin-polarised, 4 steps): 6.7 min on 16 vCPUs (AMD EPYC)"}, {"method": "r²SCANh", "program": "our DFT code", "values": {"volume": 9.56, "a": 8.12}, "magnetic_order": "antiferromagnetic", "vCPU_hours": 6.4, "longest_run": "Our DFT code, r²SCANh relaxation (14 atoms, 4×4×4 k-mesh, spin-polarised, 4 steps): 5.8 min on 16 vCPUs (Intel Xeon)"}]}, "without_a_value": [{"methods": ["r²SCAN in ABINIT"], "why": "It gave no result. It was stopped before it finished."}, {"methods": ["SCAN in VASP"], "why": "Our set-up doesn't run it."}, {"methods": ["r²SCAN-L in VASP"], "why": "Our set-up doesn't run it."}, {"methods": ["OFR2 in VASP"], "why": "Our set-up doesn't run it."}], "notes_on_the_results": {"notes_on_several_methods": [{"methods": ["PBE+D3", "revPBE+D3", "r²SCAN+D3", "HSE06+D3"], "note": "D3's coefficients change steeply with this crystal's size, which may have given it a false cell, energy, modulus or magnetic order."}]}}